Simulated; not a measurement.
{"material": "amorphous SiO₂/largely crystalline HfO₂ with an oxide layer of 75% Ti and 25% Dy", "family": "dipole layers between amorphous silica and largely crystalline hafnia", "design": {"dopant": "Dy", "codopant": "Ti", "share": 75}, "added_cations_1e14_per_cm2": {"Dy": 1.81, "Ti": 5.44}, "method": "Learned potentials made this structure. NEP89 quenched the two films, and PET-MAD relaxed them, and then, with every mass set to 25 u, melted the middle of the stack at 5000 K, held it at 3200 K for 4.5 ps, cooled it to 1400 K in 9 ps and then to 100 K, and relaxed it. r²SCAN in our DFT code at 500 eV (PAW, Γ point, dipole correction) then relaxed it for up to 12 steps, towards 0.12 eV/Å. Atoms tagged 0 stayed where the potentials put them, and those tagged 2 moved as one body. The undoped stacks' and crystalline oxides' values were calculated beforehand in our DFT code, with the same PAW files. A threshold shift is the vacuum step of a blank, which is the same stack with a layer of HfO₂, less this stack's. The learned potential is poor for open 4f shells, so it melted Y in place of Dy, and only the DFT relaxation tells the two apart. There Dy is trivalent, with its 4f electrons held in the core, so their levels are left out of the gap.", "check_against_measurements": "This method missed its check: for six elements, differences between mean shifts were 0.32 V off, where 0.25 was allowed and predicting no change gives 0.44. That supports a large change's direction, and not its size. The other quantities are unchecked. Measured with Dy alone, in other stacks: about −0.25 V from a 1 nm cap, of which an unknown share reached the interface (Van Elshocht et al., Journal of Vacuum Science and Technology B 27, 209, 2009). Measured with Ti alone, in other stacks: about +0.25 V for 1 nm of its oxide (Maeng et al., Applied Physics Letters 96, 082905, 2010).", "limits": "There is no silicon channel, gate metal or fixed charge, and the layer was put at the interface by hand. The potentials have no explicit long-range electrostatics. PET-MAD's energies favour large dipoles more than r²SCAN's do, so it probably exaggerates differences between layers. The slab's free faces can set its gap. The melt's height is fixed by an assumed volume for each oxide, which the added thickness mostly repeats.", "note": "This is one small glass. Its step scatters from glass to glass by 0.6 to 1.2 V, depending on the layer, so only the mean of many is a prediction. A state's shares are as our DFT code divides it among the atoms, and another division would give other shares.", "caution": "Some of these results are doubtful; see the notes after them.", "zero_of_the_shifts": "The blank only adds HfO₂ to HfO₂, which should shift nothing, yet its vacuum step lies 0.26 ± 0.05 V from that of the stack with no layer, for an unknown cause. So the zero of these shifts is unsure by about that much, and those from the blank were mostly more negative than the measured ones. This layer's mean shift is negative from the blank and positive from the stack with no layer, so the calculation doesn't show which way it moves a threshold.", "threshold_shift_of_all_cells_V": {"mean": -0.011, "standard_error": 0.064, "cells": 127, "mean_from_the_stack_with_no_layer": 0.257}, "r2SCAN": {"vacuum_step_hafnia_less_silica_eV": -1.941, "slab_gap_eV": 3.159, "highest_filled_state_shares": {"Si": 0.0, "O": 0.94, "Hf": 0.05, "Ti": 0.0, "Dy": 0.01}, "lowest_empty_state_shares": {"Si": 0.01, "O": 0.21, "Hf": 0.04, "Ti": 0.75, "Dy": 0.0}, "threshold_shift_V": 1.089, "largest_force_left_eV_per_angstrom": 0.084, "dopants": {"Dy": {"effective_coordination_number": 5.7, "oxygen_bond_angstrom": 2.256, "share_of_its_oxygens_on_Si": 0.23, "share_of_its_oxygens_on_Hf": 0.85}, "Ti": {"effective_coordination_number": 4.48, "oxygen_bond_angstrom": 1.894, "share_of_its_oxygens_on_Si": 0.48, "share_of_its_oxygens_on_Hf": 0.52}}, "Si_O_Si_bridges": 40, "oxygens_on_one_Si": 16, "O_O_bonds": 0}, "structure_from_the_learned_potentials": {"cell_angstrom": [10.5, 10.5, 29.0], "elements": "Si O Si O O O O O O Si O O O O Si Si O Si O Si O O O O Si O Si Si O O Si O O Si Si Si O O O Si O Si O O O Si Si Si Si O O O O O O O O O O O Si Si O O Si O O Si O O O O O O O Hf Hf O O Hf O O O Hf O O Hf O Hf O O Hf O Hf O O Hf Hf O O Hf O O Hf O O O O Hf Hf Hf O O O O O Hf O Hf O O O O O O O O Hf Hf O O O Hf Hf Hf O O O O O O Hf Hf O O Ti Dy Ti O O O Ti O O O O Ti Dy O Ti Ti O O O O O O", "tags": "00010100001101010001111001111001111101100101001000011001000111011110001111212111112121212121211111221211212122221112212222211211122122121222122211111111111111111111111", "positions_angstrom": [[9.522, 5.212, 6.572], [1.116, 10.161, 7.782], [8.882, 2.516, 6.565], [2.128, 8.567, 10.956], [2.77, 6.05, 5.739], [5.91, 6.389, 14.529], [8.828, 3.955, 5.788], [6.67, 3.954, 9.138], [2.35, 8.626, 5.857], [1.227, 9.735, 6.193], [0.255, 8.194, 12.886], [4.887, 6.922, 16.886], [7.623, 1.512, 6.298], [4.588, 8.398, 10.072], [9.323, 7.994, 6.511], [3.278, 4.444, 9.329], [2.025, 3.406, 5.477], [4.542, 7.228, 9.022], [2.175, 1.933, 7.528], [2.705, 10.057, 11.273], [8.827, 1.017, 10.774], [0.588, 1.911, 9.414], [0.454, 2.837, 11.792], [5.944, 7.46, 8.204], [6.15, 8.318, 6.824], [4.287, 10.023, 11.831], [7.91, 0.147, 14.367], [9.454, 7.584, 9.605], [2.667, 0.381, 9.844], [8.635, 5.38, 7.939], [1.447, 2.0, 6.07], [6.655, 10.075, 10.464], [6.153, 2.364, 11.222], [7.398, 6.749, 11.692], [4.027, 5.546, 16.707], [0.457, 3.332, 10.231], [1.71, 0.561, 5.35], [4.222, 3.162, 9.671], [2.397, 8.465, 14.354], [3.375, 7.465, 6.308], [9.518, 6.581, 5.729], [6.813, 2.37, 12.725], [7.717, 8.217, 6.404], [4.156, 5.79, 9.705], [3.365, 7.484, 7.933], [2.111, 4.739, 6.453], [1.101, 7.527, 11.623], [8.258, 4.146, 8.915], [6.875, 0.624, 7.464], [3.033, 4.495, 7.749], [9.944, 7.774, 8.018], [7.79, 1.01, 15.727], [9.495, 4.118, 10.056], [5.924, 9.937, 6.916], [8.842, 2.826, 8.163], [9.19, 9.075, 10.19], [4.935, 7.755, 5.852], [0.576, 4.932, 6.951], [10.242, 9.147, 5.823], [0.188, 6.948, 10.42], [8.176, 10.294, 9.936], [5.76, 2.678, 9.648], [5.98, 1.523, 8.456], [8.1, 6.792, 10.198], [5.503, 9.159, 11.141], [6.727, 5.339, 12.156], [8.379, 2.867, 12.678], [1.67, 0.915, 8.68], [10.326, 1.927, 6.193], [8.086, 10.448, 8.309], [1.799, 4.248, 9.997], [1.342, 1.5, 14.604], [4.755, 3.681, 19.625], [6.74, 9.475, 18.819], [1.426, 4.681, 23.646], [2.977, 7.433, 19.438], [8.431, 6.126, 22.116], [8.403, 1.512, 19.752], [4.564, 1.822, 15.52], [10.291, 7.506, 19.422], [2.038, 10.307, 16.36], [1.471, 1.006, 19.966], [6.674, 2.29, 21.64], [10.326, 2.308, 19.451], [1.42, 2.237, 23.583], [10.03, 6.17, 17.847], [3.175, 3.533, 23.222], [1.732, 7.921, 17.751], [6.676, 3.54, 23.226], [9.805, 3.748, 18.135], [4.929, 9.931, 23.643], [3.241, 2.463, 19.594], [10.173, 7.533, 21.625], [1.118, 4.867, 18.041], [4.93, 6.755, 19.936], [1.351, 6.164, 19.915], [1.28, 9.989, 18.38], [5.091, 0.045, 18.109], [6.679, 10.26, 21.829], [8.432, 9.938, 23.64], [6.49, 2.763, 19.564], [3.179, 5.004, 21.831], [3.354, 1.318, 17.953], [6.694, 7.555, 19.453], [10.176, 10.259, 21.819], [10.486, 1.084, 17.885], [3.174, 2.283, 21.635], [1.518, 3.554, 19.532], [4.929, 0.874, 22.12], [10.179, 8.787, 23.209], [1.427, 0.871, 22.108], [10.168, 2.287, 21.629], [1.423, 8.761, 20.024], [7.406, 4.388, 18.896], [5.396, 9.413, 16.414], [8.427, 2.245, 23.592], [4.929, 6.122, 22.119], [6.347, 1.801, 17.738], [3.18, 8.785, 23.213], [6.689, 7.538, 21.634], [3.183, 7.531, 21.63], [3.181, 10.256, 21.822], [4.923, 4.683, 23.651], [1.701, 0.133, 12.388], [0.347, 6.293, 14.811], [1.429, 7.49, 23.578], [4.988, 1.08, 19.989], [2.583, 1.865, 16.043], [0.991, 10.082, 14.236], [8.439, 7.494, 23.591], [6.678, 5.01, 21.837], [6.344, 7.996, 11.912], [8.427, 0.878, 22.114], [1.428, 6.117, 22.112], [6.601, 7.688, 15.914], [4.922, 2.24, 23.596], [7.573, 4.18, 16.107], [4.934, 7.491, 23.589], [8.428, 4.688, 23.647], [10.178, 5.004, 21.826], [8.278, 6.511, 15.35], [6.684, 8.788, 23.219], [10.174, 3.534, 23.218], [1.43, 9.931, 23.633], [1.906, 3.58, 16.737], [8.357, 5.059, 17.53], [3.313, 8.463, 16.313], [5.999, 2.834, 15.913], [9.833, 9.204, 18.474], [6.859, 0.818, 13.275], [10.175, 8.964, 15.351], [1.935, 6.679, 14.128], [7.345, 6.881, 17.657], [8.447, 6.751, 12.951], [8.455, 6.766, 20.043], [7.637, 9.057, 14.674], [7.228, 5.356, 14.025], [8.428, 0.306, 17.743], [3.73, 9.19, 18.64], [9.557, 7.572, 14.405], [9.656, 1.686, 12.232], [3.09, 5.634, 18.055], [6.29, 3.36, 13.963], [3.087, 5.98, 15.417], [4.896, 4.201, 16.518], [9.434, 0.354, 13.627], [1.953, 6.324, 12.348]]}, "structure_after_r2SCAN": {"cell_angstrom": [10.5, 10.5, 29.0], "elements": "Si O Si O O O O O O Si O O O O Si Si O Si O Si O O O O Si O Si Si O O Si O O Si Si Si O O O Si O Si O O O Si Si Si Si O O O O O O O O O O O Si Si O O Si O O Si O O O O O O O Hf Hf O O Hf O O O Hf O O Hf O Hf O O Hf O Hf O O Hf Hf O O Hf O O Hf O O O O Hf Hf Hf O O O O O Hf O Hf O O O O O O O O Hf Hf O O O Hf Hf Hf O O O O O O Hf Hf O O Ti Dy Ti O O O Ti O O O O Ti Dy O Ti Ti O O O O O O", "tags": "00010100001101010001111001111001111101100101001000011001000111011110001111212111112121212121211111221211212122221112212222211211122122121222122211111111111111111111111", "positions_angstrom": [[9.522, 5.212, 6.572], [1.116, 10.161, 7.782], [8.882, 2.516, 6.565], [2.123, 8.606, 10.874], [2.77, 6.05, 5.739], [5.943, 6.465, 14.439], [8.828, 3.955, 5.788], [6.67, 3.954, 9.138], [2.35, 8.626, 5.857], [1.227, 9.735, 6.193], [0.267, 8.159, 12.79], [4.883, 7.145, 16.786], [7.623, 1.512, 6.298], [4.6, 8.4, 10.067], [9.323, 7.994, 6.511], [3.276, 4.457, 9.324], [2.025, 3.406, 5.477], [4.542, 7.228, 9.022], [2.175, 1.933, 7.528], [2.743, 10.073, 11.218], [8.819, 1.075, 10.726], [0.61, 1.918, 9.434], [0.458, 2.91, 11.784], [5.944, 7.46, 8.204], [6.15, 8.318, 6.824], [4.305, 10.023, 11.813], [7.922, 0.168, 14.212], [9.45, 7.606, 9.588], [2.723, 0.397, 9.799], [8.635, 5.38, 7.939], [1.447, 2.0, 6.07], [6.682, 10.062, 10.461], [6.127, 2.349, 11.159], [7.402, 6.752, 11.664], [4.045, 5.764, 16.574], [0.466, 3.362, 10.213], [1.71, 0.561, 5.35], [4.207, 3.166, 9.644], [2.382, 8.564, 14.154], [3.375, 7.465, 6.308], [9.518, 6.581, 5.729], [6.768, 2.384, 12.644], [7.717, 8.217, 6.404], [4.157, 5.796, 9.708], [3.365, 7.484, 7.933], [2.111, 4.739, 6.453], [1.125, 7.532, 11.518], [8.258, 4.146, 8.915], [6.875, 0.624, 7.464], [3.033, 4.495, 7.749], [9.944, 7.774, 8.018], [7.878, 1.026, 15.562], [9.493, 4.126, 10.051], [5.924, 9.937, 6.916], [8.842, 2.826, 8.163], [9.225, 9.1, 10.191], [4.935, 7.755, 5.852], [0.576, 4.932, 6.951], [10.242, 9.147, 5.823], [0.196, 6.934, 10.354], [8.195, 10.311, 9.931], [5.742, 2.688, 9.607], [5.98, 1.523, 8.456], [8.102, 6.824, 10.178], [5.524, 9.158, 11.132], [6.756, 5.33, 12.102], [8.328, 2.908, 12.661], [1.67, 0.915, 8.68], [10.326, 1.927, 6.193], [8.086, 10.448, 8.309], [1.798, 4.283, 9.989], [1.146, 1.665, 14.399], [4.726, 3.957, 19.336], [6.677, 9.759, 18.582], [1.386, 5.019, 23.374], [2.953, 7.694, 19.191], [8.391, 6.464, 21.844], [8.376, 1.824, 19.477], [4.404, 2.018, 15.359], [10.259, 7.791, 19.162], [1.998, 10.47, 16.076], [1.427, 1.323, 19.725], [6.634, 2.629, 21.368], [10.305, 2.615, 19.15], [1.379, 2.576, 23.311], [9.974, 6.456, 17.607], [3.135, 3.872, 22.95], [1.73, 8.114, 17.509], [6.636, 3.879, 22.954], [9.779, 4.03, 17.778], [4.889, 10.27, 23.37], [3.196, 2.762, 19.319], [10.133, 7.871, 21.353], [1.085, 5.178, 17.708], [4.897, 7.029, 19.699], [1.304, 6.46, 19.661], [1.33, 10.277, 18.149], [5.036, 0.308, 17.812], [6.639, 10.598, 21.557], [8.392, 10.276, 23.368], [6.456, 3.049, 19.267], [3.139, 5.343, 21.558], [3.188, 1.524, 17.721], [6.648, 7.84, 19.21], [10.136, 10.598, 21.547], [10.519, 1.37, 17.616], [3.134, 2.622, 21.363], [1.473, 3.856, 19.203], [4.889, 1.213, 21.848], [10.139, 9.125, 22.936], [1.387, 1.21, 21.836], [10.128, 2.625, 21.357], [1.408, 9.051, 19.76], [7.37, 4.634, 18.528], [5.371, 9.611, 16.175], [8.387, 2.583, 23.32], [4.889, 6.461, 21.847], [6.295, 2.04, 17.455], [3.14, 9.124, 22.941], [6.649, 7.877, 21.362], [3.143, 7.87, 21.358], [3.141, 10.594, 21.55], [4.883, 5.022, 23.378], [1.737, 0.18, 12.311], [0.406, 6.344, 14.785], [1.388, 7.828, 23.306], [4.936, 1.376, 19.697], [2.417, 2.084, 15.803], [0.948, 10.193, 14.114], [8.399, 7.833, 23.319], [6.638, 5.349, 21.565], [6.348, 7.99, 11.908], [8.387, 1.217, 21.842], [1.388, 6.456, 21.84], [6.583, 7.844, 15.732], [4.882, 2.579, 23.324], [7.515, 4.301, 15.763], [4.894, 7.829, 23.317], [8.388, 5.027, 23.375], [10.138, 5.343, 21.554], [8.315, 6.554, 15.333], [6.644, 9.126, 22.946], [10.134, 3.873, 22.946], [1.39, 10.27, 23.361], [1.856, 3.859, 16.425], [8.366, 5.32, 17.175], [3.316, 8.652, 16.076], [5.87, 3.021, 15.715], [9.856, 9.487, 18.219], [6.832, 0.83, 13.173], [10.173, 9.018, 15.227], [1.95, 6.778, 13.989], [7.339, 7.135, 17.465], [8.455, 6.752, 12.923], [8.414, 7.066, 19.794], [7.648, 9.085, 14.482], [7.253, 5.377, 13.987], [8.432, 0.513, 17.571], [3.668, 9.466, 18.367], [9.602, 7.592, 14.331], [9.637, 1.775, 12.183], [3.074, 5.827, 17.882], [6.158, 3.37, 13.817], [3.159, 6.202, 15.264], [4.884, 4.413, 16.377], [9.42, 0.342, 13.456], [2.002, 6.345, 12.229]]}, "notes_on_the_results": {"known_limit": "Where our DFT code holds a lanthanide's 4f shell in the core, it uses pslibrary's PAW files with an added f projector. That projector was set by agreement with VASP, so a repeat in VASP isn't wholly independent. "}, "run_times": ["melt and quench of 2 cells with the learned potential PET-MAD, 64 runs (167 atoms): 2,048 to 5,146 s each on 4 vCPUs (AMD EPYC, Intel Xeon).", "r²SCAN relaxation in our DFT code, 127 runs (167 atoms): 100 to 1,174 s each on 16 vCPUs (AMD EPYC, Intel Xeon).", "HSE06 single point in our DFT code, 4 runs (167 atoms): 507 to 1,115 s each on 16 vCPUs (AMD EPYC, Intel Xeon)."]}